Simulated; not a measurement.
{"formula": "C11H11N5O4", "space_group": "P-1", "property": "effective masses", "method": {"name": "r²SCAN+rVV10 without spin–orbit coupling or phonons, as the bare bands' conductivity masses, averaged over each edge's carriers at 300 K", "program": "The DFT code and BoltzTraP2 26.3.1"}, "notes": ["A carrier's mass is the harmonic mean over directions.", "The distance to the next band is the least at one k-point, among the states within 0.1 eV of the edge.", "Values are capped at 50 mₑ. A heavier mass is only rough, and the interpolation's noise can make it far too light.", "Coordinates of k are in the reciprocal axes of the conventional cell.", "The remaining notes are on the crystal's structure and ground state.", "In a crystal of molecules, the gap in r²SCAN+rVV10 was typically 35 to 45% narrower than by G₀W₀ in our tests."], "values": {"electron_mass_mₑ": 10, "electron_masses_by_direction_mₑ": {"along a": 3.6, "at 7° from b": "over 50", "at 2° from the normal to the ab plane": "over 50"}, "electron_density_of_states_mass_mₑ": 11, "effective_density_of_conduction_states_at_300_K_per_cm3": 8.7e+20, "conduction_bottom_at": "zone-boundary point k = (0.5, 0, 0.5)", "distance_to_the_next_conduction_band_eV": 0.0, "hole_mass_mₑ": 3.5, "hole_masses_by_direction_mₑ": {"at 2° from a": 1.3, "at 7° from the normal to the ab plane": 20, "at 9° from b": "over 50"}, "hole_density_of_states_mass_mₑ": 4.5, "effective_density_of_valence_states_at_300_K_per_cm3": 2.4e+20, "valence_top_at": "zone-boundary point k = (0.5, 0.5, 0.5)", "distance_to_the_next_valence_band_eV": 0.02}, "structure": {"cell": {"a": 4.155, "b": 10.472, "c": 13.543, "alpha": 77.57, "beta": 84.19, "gamma": 83.8}, "sites": [["C", "2i", 0.025, 0.125, 0.3222], ["C", "2i", 0.0237, 0.6795, 0.5652], ["C", "2i", 0.1474, 0.1999, 0.4693], ["C", "2i", 0.1487, 0.6412, 0.2179], ["C", "2i", 0.1228, 0.2926, 0.9268], ["C", "2i", 0.1735, 0.103, 0.4122], ["C", "2i", 0.1442, 0.7536, 0.713], ["C", "2i", 0.1736, 0.869, 0.1266], ["C", "2i", 0.1672, 0.6556, 0.6563], ["C", "2i", 0.2603, 0.7641, 0.2104], ["C", "2i", 0.3028, 0.7309, 0.808], ["H", "2i", 0.0503, 0.0494, 0.2778], ["H", "2i", 0.0484, 0.6048, 0.52], ["H", "2i", 0.0961, 0.0995, 0.9978], ["H", "2i", 0.2134, 0.564, 0.282], ["H", "2i", 0.2591, 0.1826, 0.5405], ["H", "2i", 0.2426, 0.5339, 0.848], ["H", "2i", 0.3089, 0.0093, 0.4377], ["H", "2i", 0.3046, 0.5622, 0.6816], ["H", "2i", 0.3934, 0.922, 0.7976], ["H", "2i", 0.4819, 0.5966, 0.9234], ["H", "2i", 0.5114, 0.811, 0.9051], ["O", "2i", 0.2508, 0.9829, 0.1068], ["O", "2i", 0.299, 0.313, 0.9892], ["O", "2i", 0.4419, 0.1117, 0.7182], ["O", "2i", 0.4669, 0.3171, 0.6481], ["N", "2i", 0.0197, 0.1699, 0.9368], ["N", "2i", 0.0325, 0.389, 0.8465], ["N", "2i", 0.3621, 0.61, 0.8598], ["N", "2i", 0.3893, 0.8307, 0.8413], ["N", "2i", 0.4587, 0.7796, 0.2851]], "relaxed_in": "r²SCAN+rVV10", "starting_structure": "a measured one from the Crystallography Open Database"}, "ground_state": {"method": "r²SCAN+rVV10", "program": "dft", "energy_above_hull_meV_per_atom": 255, "magnetic_order": "none"}, "notes_on_the_results": {"notes": ["The conduction band comes within 0.02 eV of its bottom at the zone-boundary point k = (0.5, 0.5, 0.5) too.", "Electrons, whose edge lies at the zone-boundary point k = (0.5, 0, 0.5): 3.57 mₑ along a, 87 at 7° from b and 830 at 2° from the normal to the ab plane, with a harmonic mean of 10.2. Their band comes within 0.02 eV of that edge at the zone-boundary point k = (0.5, 0.5, 0.5), where the gap counts as direct. Their density-of-states mass, with all bands and valleys, is 10.6 mₑ. Two bands meet at the edge, to within 5 meV.", "Holes, whose edge lies at the zone-boundary point k = (0.5, 0.5, 0.5): 1.28 mₑ at 2° from a, 19.7 at 7° from the normal to the ab plane and 74 at 9° from b, with a harmonic mean of 3.54. Their density-of-states mass, with all bands and valleys, is 4.50 mₑ. At the edge's own wavevector, the next band lies 0.09 eV lower. Among the states within 0.1 eV of the edge, that vertical distance falls to about 0.02 eV.", "The remaining notes are on the crystal's structure and ground state.", "Its volume ends 7% smaller than in the measured structure from which it began. The calculation leaves out thermal and zero-point expansion."], "on_the_method": {"known_error": "We have no test on crystals of molecules or on bands as narrow as its electrons' and holes', whose masses depend strongly on the functional, and whose real carriers often hop as small polarons."}}, "run_times": {"this_property": ["r²SCAN+rVV10 single point with band energies, 6 runs (62 atoms, 20 k-points): from 7 s (bands at 1 k-point) to 2.0 min (bands at 320 k-points) on 16 vCPUs, summing to 6.0 min.", "BoltzTraP2, band interpolation and Boltzmann transport (62 atoms, 6 bands, 512 irreducible k-points): 5 s on 4 vCPUs (AMD EPYC).", "Together these used 96 vCPU-minutes."]}}